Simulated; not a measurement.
{"formula": "BeI2", "space_group": "Ibam", "property": "point defect", "of": {"defect": "Te on I's site"}, "method": {"name": "HSE06 supercell at one k-point, with the atoms held where r²SCAN+rVV10 left them after a search in PBEsol, and corrected for its size", "program": "VASP 6.6.1, with our DFT code for the band gap and the permittivities, and pydefect 0.10.1 for the correction"}, "notes": ["Charges from +1 to −1 were calculated, in a supercell of 48 atoms whose images lie 12.0 Å apart. There, at one mean-value k-point, away from Γ, VASP relaxed ten defect structures with PBEsol, and then, with r²SCAN+rVV10, the best at each charge that the defect held. A relaxation stops, often at its first step in the second functional, once it is predicted to gain under 4 meV more in the first or 8 meV in the second, and that gain is counted. One that runs out of steps may have up to 50 meV left. The size correction (after Kumagai and Oba) uses a static permittivity of 4.0 to 6.1 by axis.", "Only the nearest neighbours are listed, so longer bonds may be left out.", "The remaining notes are on the crystal's structure and ground state.", "A real form can lie above another if it is made at high pressure or temperature. DFT can also misrank two forms, as r²SCAN puts rutile above anatase, and hcp Co above bcc.", "The gap of a halide in r²SCAN+rVV10 is typically 25 to 35% too narrow, by our tests.", "With spin–orbit coupling a gap in r²SCAN+rVV10 is usually too narrow, so it needn't be nearer the real one than the gap without."], "caution": "Some of these results are doubtful; see the notes after them.", "structure": {"cell": {"a": 5.985, "b": 11.329, "c": 6.01}, "sites": [["Be", "4a", 0, 0, 0.25], ["I", "8j", 0.224, 0.1186, 0]], "relaxed_in": "r²SCAN+rVV10", "starting_structure": "a measured one from the Crystallography Open Database"}, "values": {"host_band_gap_eV": 4.78, "stable_charges": [1, 0, -1], "transition_levels": [{"charges": "+1/0", "above_valence_band_eV": 0.86, "below_conduction_band_eV": 3.91}, {"charges": "0/-1", "above_valence_band_eV": 2.15, "below_conduction_band_eV": 2.63}]}, "ground_state": {"method": "r²SCAN+rVV10", "program": "our DFT code", "energy_above_hull_meV_per_atom": 13, "magnetic_order": "none"}, "notes_on_the_results": {"notes": ["VASP then ran HSE06 on three of the defect's structures and on the perfect cell, with the atoms held. Those are the states that were stable in r²SCAN or might become so, and the hybrid hasn't tested any other charge. The valence-band top is the perfect cell's highest level, moved by r²SCAN's step from its k-point to the true top, and the gap of 4.8 eV is HSE06's by our DFT code. These values leave out spin–orbit coupling, which narrows the ground state's gap by 0.34 eV.", "As the Fermi level rises through the gap, the defect's charge goes from +1 to 0, then −1. (+1/0) lies 0.86 eV above the valence-band top and 3.91 eV below the conduction-band bottom. (0/−1) lies 2.15 eV above the valence-band top and 2.63 eV below the conduction-band bottom.", "Counting from the valence-band top, the study from r²SCAN+rVV10's energies, in the same gap, has (+1/0) at 0.73 eV; (0/−1) at 2.17 eV.", "At a charge of −1, it has 2 Be at 2.31 Å, where I had 2 Be at 2.42 Å. At a charge of 0, with one unpaired electron and 76% of the atoms' spin on one Te, it has 2 Be at 2.42 Å, where I had 2 Be at 2.42 Å. At a charge of +1, it has 2 Be at 2.51 Å and 1 I at 2.80 Å, where I had 2 Be at 2.42 Å, and lies 0.6 Å off the site, and one I atom has moved 0.9 Å towards the defect's site.", "HSE06 often makes so wide a gap too narrow, by a few tenths of an eV or, in the widest, by over 2 eV, so levels may lie further from one edge or both than is given, and one just inside the true gap may be missed.", "The remaining notes are on the crystal's structure and ground state.", "The crystal lies 13 meV per atom above another structure of this formula, a measured one (COD 1526855) in space group I4_1/acd."], "on_the_method": {"known_error": "Only two deep acceptors' levels were checked, which were 0.06 and 0.13 eV deeper than measured."}}, "run_times": {"this_property": ["Our DFT code, r²SCAN single point, 2 runs (6 atoms): 6 s (48 k-points) and 10 s (200 k-points) on 4 vCPUs (AMD EPYC).", "Our DFT code, r²SCAN single point with band energies, 3 runs (6 atoms, 48 k-points): from 6 s (bands at 11 k-points) to 11 s (bands at 77 k-points) on 4 vCPUs (AMD EPYC), summing to 24 s.", "Our DFT code, HSE06 single point with band energies (6 atoms, 32 k-points, bands at 4 k-points): 47 s on 16 vCPUs (Intel Xeon).", "Our DFT code, r²SCAN single point with band energies (6 atoms, 5×5×5 k-mesh, bands at 4 k-points): 6 s on 4 vCPUs (Intel Xeon).", "Our DFT code, r²SCAN DFPT Γ-point phonons, permittivity and Born charges with their ground state (6 atoms, 48 k-points, further k-points of its own for the field's response): 17 s on 16 vCPUs (Intel Xeon).", "pydefect, finite-size charge corrections, 11 runs: 1 to 3 s each on 4 vCPUs (AMD EPYC), summing to 22 s.", "Its runs, timed or not, include those on the perfect crystal, and the semilocal search for the defect's structures."]}}